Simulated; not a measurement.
{"formula": "ScAl3C3", "space_group": "P6_3/mmc", "property": "point defect", "of": {"defect": "Sc on Al's site", "site": ["Al", "4f", "1/3", "2/3", 0.6295]}, "method": {"name": "r²SCAN supercell at one k-point, searched from several starting structures in PBEsol, corrected for its size, and set against HSE06's band edges", "program": "VASP 6.6.1, with our DFT code for the band edges and the permittivity, and pydefect 0.10.1 for the correction", "known_error": "This sort of defect wasn't checked systematically, but donors' levels deeper than 0.1 eV were 0.4 eV from measured ones on average, and anion vacancies' 0.6 eV; formation energies were 0.5 eV off for Schottky and Frenkel pairs, nearly all in halides, and a like calculation of neutral oxygen vacancies was 0.8 eV off."}, "notes": ["Where Sc has a partly filled d or f shell, its levels are less sure, since r²SCAN misplaces such a shell.", "The remaining notes are on the crystal's structure and ground state.", "In an intermetallic compound, boride, carbide or silicide of a transition metal, the gap in r²SCAN can be too wide as well as too narrow."], "caution": "Some of these results are doubtful; see the notes after them.", "values": {"host_band_gap_eV": 0.74, "stable_charges": [0], "transition_levels": [], "formation_energy_with_fermi_level_at_valence_band_top_eV": {"0": 0.86, "-1": 1.91, "-2": 3.01}, "formation_energy_with_fermi_level_in_mid_gap_eV": 0.86, "growth_for_these_energies": {"favours_the_defect": "most", "chemical_potentials_from_elements_at_0_K_eV": {"Sc": -1.03, "Al": -0.3}, "in_equilibrium_with": ["solid Sc₂Al₂C₃ from our own calculations"]}, "opposite_growth": {"chemical_potentials_from_elements_at_0_K_eV": {"Sc": -1.9, "Al": -0.01}, "in_equilibrium_with": ["solid Al₄C₃ from the Materials Project"], "adds_to_formation_energy_eV": 1.16}}, "structure": {"cell": {"a": 3.346, "c": 16.722}, "sites": [["Sc", "2a", 0, 0, 0], ["Al", "2c", "1/3", "2/3", 0.25], ["Al", "4f", "1/3", "2/3", 0.6295], ["C", "2d", "1/3", "2/3", 0.75], ["C", "4f", "1/3", "2/3", 0.0869]], "relaxed_in": "r²SCAN", "starting_structure": "a measured one from the Crystallography Open Database"}, "ground_state": {"method": "r²SCAN", "program": "our DFT code", "energy_above_hull_meV_per_atom": 0, "magnetic_order": "none"}, "notes_on_the_results": {"notes": ["Charges from +2 to −2 were calculated, in a supercell of 126 atoms whose images lie 10.0 Å apart. There, at one mean-value k-point, away from Γ, VASP relaxed 14 defect structures with PBEsol, and then, with r²SCAN, the best at each charge that the defect held. A relaxation stops, often at its first step in the second functional, once it is predicted to gain under 4 meV more in the first or 8 meV in the second, and that gain is counted. One that runs out of steps may have up to 50 meV left. The size correction (after Kumagai and Oba) uses a static permittivity of 22 to over 200 by axis. Of two sites it is on the one that is lowest at a charge of 0, by 0.23 eV in PBEsol. Its other charges were started only there, and on another site its levels may differ.", "Aligned by the mean electrostatic potential, HSE06's valence-band top lies 0.35 eV below r²SCAN's, and its conduction-band bottom 0.10 eV above r²SCAN's, whose gap is 0.29 eV with the supercell's settings. Unless it is said below, a deep level stays put while those edges move, so its depth changes by that edge's shift.", "The defect is neutral at every Fermi level, with no level in the gap. No negative state was found to be stable in the gap (though the crossing (0/−1) lies only 0.30 eV inside the conduction band).", "At a charge of 0, it has 4 C at 2.13 to 2.20 Å, where Al had 4 C at 2.01 to 2.06 Å.", "At a charge of −1 and −2, where it isn't stable, the last carriers may be the band's own, which only so small a cell holds near the defect. An electron that might trap itself beside it wasn't sought. Only the nearest neighbours are listed, so longer bonds may be left out."]}, "run_times": {"this_property": ["Our DFT code, r²SCAN single point (14 atoms, 98 k-points): 6 s on 4 vCPUs (AMD EPYC).", "Our DFT code, HSE06 single point (14 atoms, 128 k-points): 22 s on 16 vCPUs (AMD EPYC).", "Our DFT code, r²SCAN single point with band energies (14 atoms, 162 k-points, bands at 4 k-points): 6 s on 4 vCPUs (AMD EPYC).", "Our DFT code, r²SCAN DFPT Γ-point phonons, permittivity and Born charges with their ground state (14 atoms, 128 k-points, 363-point k-mesh for the density and further k-points of its own for the field's response): 25 s on 16 vCPUs (AMD EPYC).", "Our DFT code, r²SCAN DFPT Γ-point phonons with their ground state (14 atoms, 507 k-points): 32 s on 16 vCPUs (AMD EPYC).", "pydefect, finite-size charge corrections, 15 runs: 3 to 10 s each on 4 vCPUs (AMD EPYC), summing to 75 s.", "Its runs, timed or not, include those on the perfect crystal, and any on an element, but not those behind its hull of competing phases."]}}